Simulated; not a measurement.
{"material": "amorphous Sc₀.₆Ti₀.₄O₁.₇ on Ge", "family": "amorphous insulators on silicon, germanium and other cubic channels", "design": {"channel": "Ge", "host": "Sc", "guest": "Ti", "share": 0.4, "nitrogen": 0}, "what": "one periodic stack of amorphous Sc₀.₆Ti₀.₄O₁.₇ and Ge(001), with two interfaces", "formula": "Sc28Ti19Ge88O96", "method": "A stack is periodic, with two abrupt interfaces on Ge(001), and has no native oxide, interlayer, hydrogen or fixed charge. The insulator has just enough extra anions to take the electrons of the faces' cut bonds. The insulator was melted and quenched between the faces by the learned potential PET-MAD, with every mass set to 25 u, under restraints that keep the channel whole, its back bonds free of anions, the anions apart and the film unpolarised. Then r²SCAN relaxed it for up to about eight steps at one k-point, with the channel's inner planes held, and lined up the two sides by the potentials at their atoms. The insulator's edges are medians over 6 cells of the glass alone, which PET-MAD quenched and r²SCAN relaxed. They are from PBE0 with 1/ε∞ of exact exchange, in one snapshot of PET-MAD's zero-point and 300 K vibrations. The channel's edges are HSE06's at r²SCAN's lattice, with the valence edge raised as spin–orbit coupling raises r²SCAN's. The code is our DFT code, but for the channel's lattice and spin–orbit shift and the glass's ε∞, which are VASP's.", "check_against_measurements": {"summary": "This method failed its check, against internal photoemission from one group on 12 channels and photoemission from seven groups on silicon. Between channels, a change in the insulator's conduction edge over the channel's valence edge was 0.68 eV off (root mean square), where 0.5 was allowed and predicting no change gives 0.70. A change of insulator was 0.69 eV off for electrons, against 0.64, and 0.87 for holes, against 0.92. Without silica, both were about twice as far off as predicting no change. Against internal photoemission, the conduction edges of insulators other than silica lay 0.5 eV too low on silicon, on average, and 0.5 eV too high on germanium. Barriers for holes were 0.7 eV too high on average, and Al₂O₃'s and HfO₂'s on silicon 0.9 to 2.3 eV too high. Nine of the alloy channels weren't compared, SiGe among them. The channel's gap, which the barrier for electrons subtracts, is unchecked, as are the density, the permittivity and the bonds.", "properties": {}}, "caveats": ["The potential feels no long-range field, and it sets where the ions near the interface end up, and so the interface's dipole. Melting eight pairs again in r²SCAN moved their mean barriers by up to 0.7 eV, and the standard errors leave that out.", "A stack has a gap if r²SCAN gives it over 0.3 eV at its one k-point. The others are averaged in, and the mean is unsound if they are the majority.", "By our own rule, a cell is partly crystallised if its cations' strongest Bragg peak is over half a perfect crystal's. Glassy ones have 0.15 to 0.4 of it, and some lie between.", "The hybrid's gaps of these glasses can miss those of real films by about 2 eV either way. Silica's is 9.9 eV against a measured 8.9 (Afanas'ev and Stesmans, 2000)."], "this_stack": {"electron_barrier_ev": 1.899, "hole_barrier_ev": 2.715, "r2scan_gap_at_one_k_point_ev": 0.823}, "mean_of_all_stacks": {"electron_barrier_ev": 1.758, "hole_barrier_ev": 2.856, "percent_with_a_gap": 90.0}, "partly_crystallised": false, "strongest_bragg_peak_of_the_cations": 0.277, "mean_atom_of_the_channel_faces": {"bonds_to_insulator_anions": 2.0, "bonds_to_insulator_cations": 0.0, "bonds_along_the_face": 0.0, "share_with_under_four_bonds": 0.0}, "largest_force_left_ev_angstrom": 0.202, "quench_ps": 14.4, "structure_from_learned_potential": {"lattice_angstrom": [[11.361, 0.0, 0.0], [0.0, 11.361, 0.0], [0.0, 0.0, 30.299]], "sites_fractional": [["Ge", 0.0207, 0.0214, 0.4705], ["Ge", 0.2288, 0.2199, 0.4631], ["Ge", 0.9812, 0.4833, 0.4742], ["Ge", 0.2711, 0.7759, 0.4785], ["Ge", 0.4893, 0.9888, 0.4678], ["Ge", 0.7681, 0.2757, 0.4824], ["Ge", 0.5, 0.5202, 0.4759], ["Ge", 0.7305, 0.7245, 0.4724], ["Ge", 0.1181, 0.3734, 0.4242], ["Ge", 0.3732, 0.1179, 0.4185], ["Ge", 0.1269, 0.8737, 0.4262], ["Ge", 0.3704, 0.6324, 0.4261], ["Ge", 0.6194, 0.375, 0.4307], ["Ge", 0.8723, 0.1331, 0.4278], ["Ge", 0.6276, 0.8703, 0.4241], ["Ge", 0.8734, 0.619, 0.4248], ["Ge", 0.9952, 0.251, 0.3763], ["Ge", 0.247, 0.9922, 0.3746], ["Ge", 0.9994, 0.7486, 0.3786], ["Ge", 0.248, 0.501, 0.3786], ["Ge", 0.5021, 0.2518, 0.3778], ["Ge", 0.7519, 0.0023, 0.3787], ["Ge", 0.499, 0.7491, 0.3764], ["Ge", 0.745, 0.4956, 0.3781], ["Ge", 0.125, 0.125, 0.3281], ["Ge", 0.375, 0.375, 0.3281], ["Ge", 0.125, 0.625, 0.3281], ["Ge", 0.375, 0.875, 0.3281], ["Ge", 0.625, 0.125, 0.3281], ["Ge", 0.875, 0.375, 0.3281], ["Ge", 0.625, 0.625, 0.3281], ["Ge", 0.875, 0.875, 0.3281], ["Ge", 0.0, 0.0, 0.2812], ["Ge", 0.25, 0.25, 0.2812], ["Ge", 0.0, 0.5, 0.2812], ["Ge", 0.25, 0.75, 0.2812], ["Ge", 0.5, 0.0, 0.2812], ["Ge", 0.75, 0.25, 0.2812], ["Ge", 0.5, 0.5, 0.2812], ["Ge", 0.75, 0.75, 0.2812], ["Ge", 0.125, 0.375, 0.2343], ["Ge", 0.375, 0.125, 0.2343], ["Ge", 0.125, 0.875, 0.2343], ["Ge", 0.375, 0.625, 0.2343], ["Ge", 0.625, 0.375, 0.2343], ["Ge", 0.875, 0.125, 0.2343], ["Ge", 0.625, 0.875, 0.2343], ["Ge", 0.875, 0.625, 0.2343], ["Ge", 0.0, 0.25, 0.1875], ["Ge", 0.25, 0.0, 0.1875], ["Ge", 0.0, 0.75, 0.1875], ["Ge", 0.25, 0.5, 0.1875], ["Ge", 0.5, 0.25, 0.1875], ["Ge", 0.75, 0.0, 0.1875], ["Ge", 0.5, 0.75, 0.1875], ["Ge", 0.75, 0.5, 0.1875], ["Ge", 0.125, 0.125, 0.1406], ["Ge", 0.375, 0.375, 0.1406], ["Ge", 0.125, 0.625, 0.1406], ["Ge", 0.375, 0.875, 0.1406], ["Ge", 0.625, 0.125, 0.1406], ["Ge", 0.875, 0.375, 0.1406], ["Ge", 0.625, 0.625, 0.1406], ["Ge", 0.875, 0.875, 0.1406], ["Ge", 0.9998, 0.0027, 0.09], ["Ge", 0.2531, 0.2492, 0.0909], ["Ge", 0.0003, 0.5015, 0.0951], ["Ge", 0.249, 0.7554, 0.0935], ["Ge", 0.5016, 0.9993, 0.0904], ["Ge", 0.757, 0.2415, 0.0938], ["Ge", 0.5007, 0.5007, 0.0923], ["Ge", 0.7452, 0.7551, 0.0906], ["Ge", 0.1289, 0.3844, 0.0476], ["Ge", 0.3819, 0.1281, 0.0418], ["Ge", 0.1339, 0.8848, 0.0439], ["Ge", 0.3797, 0.6376, 0.0475], ["Ge", 0.6343, 0.3695, 0.0506], ["Ge", 0.8735, 0.1232, 0.0393], ["Ge", 0.6187, 0.8732, 0.0381], ["Ge", 0.8795, 0.6289, 0.049], ["Ge", 0.9849, 0.2855, 0.9997], ["Ge", 0.2717, 0.9936, 0.9927], ["Ge", 0.0222, 0.7351, 0.0031], ["Ge", 0.241, 0.5301, 0.0028], ["Ge", 0.5336, 0.2398, 0.9974], ["Ge", 0.7277, 0.0146, 0.9889], ["Ge", 0.4688, 0.7664, 0.9887], ["Ge", 0.7601, 0.4925, 0.0058], ["O", 0.6435, 0.1862, 0.6197], ["Sc", 0.6252, 0.6455, 0.5647], ["Ti", 0.2132, 0.7989, 0.8547], ["Ti", 0.3695, 0.8607, 0.6724], ["O", 0.0882, 0.6736, 0.8401], ["O", 0.2137, 0.1783, 0.6561], ["O", 0.0544, 0.2988, 0.9474], ["Sc", 0.5925, 0.6368, 0.6782], ["Sc", 0.7956, 0.4961, 0.7652], ["O", 0.0461, 0.3522, 0.6892], ["O", 0.6536, 0.385, 0.7916], ["O", 0.5457, 0.8769, 0.8122], ["O", 0.5508, 0.0228, 0.5204], ["O", 0.1021, 0.9906, 0.6013], ["Sc", 0.7417, 0.6435, 0.8803], ["Ti", 0.1125, 0.5624, 0.7932], ["Sc", 0.4618, 0.1472, 0.6338], ["O", 0.2744, 0.7504, 0.788], ["O", 0.8578, 0.9843, 0.8486], ["Sc", 0.6713, 0.0744, 0.5679], ["O", 0.4838, 0.5734, 0.6227], ["O", 0.343, 0.6934, 0.6978], ["Ti", 0.1657, 0.086, 0.8034], ["O", 0.0435, 0.7596, 0.7599], ["O", 0.4908, 0.4957, 0.7078], ["O", 0.0799, 0.5231, 0.9058], ["O", 0.6153, 0.0802, 0.8056], ["O", 0.2785, 0.462, 0.6611], ["Ti", 0.0091, 0.6804, 0.8971], ["Sc", 0.6726, 0.9709, 0.8578], ["O", 0.2041, 0.8692, 0.6958], ["Ti", 0.5566, 0.4888, 0.8324], ["O", 0.6164, 0.624, 0.4906], ["Sc", 0.3968, 0.6114, 0.759], ["O", 0.9675, 0.0978, 0.9111], ["Ti", 0.4591, 0.4239, 0.6496], ["Sc", 0.4299, 0.028, 0.8172], ["O", 0.9661, 0.5061, 0.7809], ["O", 0.112, 0.9257, 0.8104], ["O", 0.3246, 0.4942, 0.9559], ["O", 0.3429, 0.8973, 0.856], ["O", 0.55, 0.9817, 0.6074], ["O", 0.1959, 0.6712, 0.6257], ["O", 0.5663, 0.6916, 0.7428], ["Sc", 0.738, 0.2551, 0.6792], ["O", 0.8856, 0.1467, 0.6896], ["O", 0.8896, 0.7601, 0.8677], ["Sc", 0.2526, 0.5, 0.8904], ["O", 0.9173, 0.9704, 0.7518], ["O", 0.0387, 0.6118, 0.6874], ["O", 0.4462, 0.5077, 0.5302], ["Ti", 0.6917, 0.2143, 0.7924], ["Ti", 0.5778, 0.1971, 0.8963], ["Sc", 0.9718, 0.2476, 0.7352], ["Sc", 0.9223, 0.7213, 0.7139], ["O", 0.4895, 0.6958, 0.9374], ["O", 0.6355, 0.4985, 0.8863], ["Ti", 0.1988, 0.1179, 0.6003], ["O", 0.5176, 0.3086, 0.9445], ["O", 0.7946, 0.5926, 0.7061], ["Sc", 0.3282, 0.373, 0.5524], ["O", 0.6497, 0.7906, 0.8743], ["O", 0.9459, 0.9502, 0.5129], ["O", 0.9098, 0.327, 0.8756], ["Sc", 0.4998, 0.3349, 0.7427], ["O", 0.7697, 0.9569, 0.9379], ["O", 0.7725, 0.9473, 0.5928], ["O", 0.1305, 0.6322, 0.9838], ["O", 0.2969, 0.6836, 0.8802], ["O", 0.4962, 0.6477, 0.8216], ["O", 0.8333, 0.3647, 0.7201], ["Ti", 0.7051, 0.3483, 0.5935], ["O", 0.8799, 0.3787, 0.4964], ["O", 0.2132, 0.0734, 0.9496], ["O", 0.8754, 0.5691, 0.9139], ["O", 0.2473, 0.3186, 0.8893], ["O", 0.724, 0.2348, 0.538], ["O", 0.8326, 0.3462, 0.6277], ["Sc", 0.1527, 0.3532, 0.637], ["O", 0.4295, 0.2652, 0.6858], ["O", 0.424, 0.4719, 0.8736], ["O", 0.6303, 0.1324, 0.9709], ["O", 0.0318, 0.5591, 0.5205], ["Sc", 0.5082, 0.4993, 0.9339], ["O", 0.524, 0.0503, 0.885], ["O", 0.6944, 0.7197, 0.6237], ["Ti", 0.0888, 0.591, 0.5767], ["O", 0.0569, 0.1582, 0.8397], ["O", 0.1327, 0.1188, 0.4926], ["O", 0.5166, 0.2749, 0.8509], ["Sc", 0.3473, 0.6582, 0.5824], ["O", 0.2353, 0.5129, 0.5704], ["Sc", 0.8901, 0.8482, 0.5594], ["Sc", 0.3036, 0.1427, 0.7185], ["Sc", 0.9301, 0.8565, 0.8046], ["Sc", 0.1526, 0.1808, 0.9032], ["O", 0.5275, 0.8086, 0.6685], ["Sc", 0.3424, 0.3181, 0.8313], ["Ti", 0.9543, 0.4238, 0.9176], ["O", 0.6508, 0.5484, 0.9723], ["O", 0.29, 0.9969, 0.7672], ["Ti", 0.657, 0.8754, 0.6363], ["O", 0.4314, 0.318, 0.6025], ["O", 0.1762, 0.2676, 0.5781], ["O", 0.8507, 0.2041, 0.7946], ["O", 0.3289, 0.292, 0.4967], ["O", 0.2826, 0.1311, 0.8416], ["O", 0.3978, 0.0212, 0.6812], ["O", 0.3729, 0.8985, 0.4929], ["Sc", 0.4637, 0.7691, 0.8715], ["O", 0.0982, 0.834, 0.8966], ["O", 0.3494, 0.0813, 0.5845], ["Ti", 0.1868, 0.851, 0.7576], ["O", 0.6428, 0.2175, 0.734], ["O", 0.2003, 0.461, 0.8239], ["O", 0.4293, 0.4466, 0.7895], ["O", 0.3244, 0.8489, 0.6161], ["O", 0.7646, 0.7502, 0.529], ["O", 0.1352, 0.1711, 0.7524], ["O", 0.3893, 0.2165, 0.7719], ["O", 0.4897, 0.7572, 0.5615], ["Ti", 0.8985, 0.1611, 0.8614], ["Sc", 0.425, 0.9208, 0.5629], ["O", 0.7274, 0.9352, 0.6851], ["O", 0.8725, 0.3951, 0.9779], ["Ti", 0.634, 0.7454, 0.7923], ["O", 0.009, 0.7414, 0.5865], ["O", 0.9539, 0.7741, 0.9531], ["O", 0.959, 0.8594, 0.6711], ["O", 0.708, 0.5947, 0.8155], ["O", 0.7881, 0.7812, 0.7752], ["Ti", 0.212, 0.5973, 0.6838], ["Sc", 0.1116, 0.8373, 0.6323], ["Ti", 0.8776, 0.9848, 0.6969], ["O", 0.6921, 0.483, 0.567], ["Sc", 0.9274, 0.9233, 0.9094], ["O", 0.2444, 0.7339, 0.5328], ["O", 0.6234, 0.3944, 0.6499], ["O", 0.7276, 0.1705, 0.8748], ["Sc", 0.9231, 0.4691, 0.6704], ["O", 0.3701, 0.8825, 0.9723], ["O", 0.2168, 0.5552, 0.7446], ["O", 0.0292, 0.4812, 0.613]]}, "structure_after_r2scan": {"lattice_angstrom": [[11.361, 0.0, 0.0], [0.0, 11.361, 0.0], [0.0, 0.0, 30.299]], "sites_fractional": [["Ge", 0.0161, 0.0233, 0.4671], ["Ge", 0.2274, 0.217, 0.4601], ["Ge", 0.9776, 0.4822, 0.4698], ["Ge", 0.2685, 0.7769, 0.4738], ["Ge", 0.4842, 0.9881, 0.4649], ["Ge", 0.7653, 0.2771, 0.4791], ["Ge", 0.4994, 0.5235, 0.4732], ["Ge", 0.7296, 0.7251, 0.4712], ["Ge", 0.1192, 0.3738, 0.4231], ["Ge", 0.3711, 0.1171, 0.416], ["Ge", 0.1221, 0.8744, 0.4248], ["Ge", 0.3707, 0.634, 0.4239], ["Ge", 0.6161, 0.3754, 0.4302], ["Ge", 0.8697, 0.1353, 0.426], ["Ge", 0.627, 0.8717, 0.4237], ["Ge", 0.8701, 0.62, 0.423], ["Ge", 0.9958, 0.2516, 0.3752], ["Ge", 0.2451, 0.9901, 0.3732], ["Ge", 0.998, 0.7479, 0.3768], ["Ge", 0.2484, 0.501, 0.3769], ["Ge", 0.5013, 0.2515, 0.3763], ["Ge", 0.7514, 0.0023, 0.3772], ["Ge", 0.5003, 0.7499, 0.3751], ["Ge", 0.7425, 0.4948, 0.377], ["Ge", 0.125, 0.125, 0.3281], ["Ge", 0.375, 0.375, 0.3281], ["Ge", 0.125, 0.625, 0.3281], ["Ge", 0.375, 0.875, 0.3281], ["Ge", 0.625, 0.125, 0.3281], ["Ge", 0.875, 0.375, 0.3281], ["Ge", 0.625, 0.625, 0.3281], ["Ge", 0.875, 0.875, 0.3281], ["Ge", 0.0, 0.0, 0.2812], ["Ge", 0.25, 0.25, 0.2812], ["Ge", 0.0, 0.5, 0.2812], ["Ge", 0.25, 0.75, 0.2812], ["Ge", 0.5, 0.0, 0.2812], ["Ge", 0.75, 0.25, 0.2812], ["Ge", 0.5, 0.5, 0.2812], ["Ge", 0.75, 0.75, 0.2812], ["Ge", 0.125, 0.375, 0.2343], ["Ge", 0.375, 0.125, 0.2343], ["Ge", 0.125, 0.875, 0.2343], ["Ge", 0.375, 0.625, 0.2343], ["Ge", 0.625, 0.375, 0.2343], ["Ge", 0.875, 0.125, 0.2343], ["Ge", 0.625, 0.875, 0.2343], ["Ge", 0.875, 0.625, 0.2343], ["Ge", 0.0, 0.25, 0.1875], ["Ge", 0.25, 0.0, 0.1875], ["Ge", 0.0, 0.75, 0.1875], ["Ge", 0.25, 0.5, 0.1875], ["Ge", 0.5, 0.25, 0.1875], ["Ge", 0.75, 0.0, 0.1875], ["Ge", 0.5, 0.75, 0.1875], ["Ge", 0.75, 0.5, 0.1875], ["Ge", 0.125, 0.125, 0.1406], ["Ge", 0.375, 0.375, 0.1406], ["Ge", 0.125, 0.625, 0.1406], ["Ge", 0.375, 0.875, 0.1406], ["Ge", 0.625, 0.125, 0.1406], ["Ge", 0.875, 0.375, 0.1406], ["Ge", 0.625, 0.625, 0.1406], ["Ge", 0.875, 0.875, 0.1406], ["Ge", 0.0012, 0.0012, 0.0905], ["Ge", 0.2539, 0.2485, 0.0913], ["Ge", 0.0012, 0.5005, 0.0947], ["Ge", 0.25, 0.7539, 0.0933], ["Ge", 0.5015, 0.9987, 0.0907], ["Ge", 0.7573, 0.2405, 0.0948], ["Ge", 0.5025, 0.4984, 0.093], ["Ge", 0.7472, 0.7528, 0.0912], ["Ge", 0.1312, 0.3833, 0.0468], ["Ge", 0.3818, 0.1269, 0.0413], ["Ge", 0.1336, 0.8829, 0.043], ["Ge", 0.3814, 0.6331, 0.0477], ["Ge", 0.6333, 0.365, 0.0508], ["Ge", 0.8743, 0.1237, 0.0403], ["Ge", 0.6193, 0.8707, 0.0394], ["Ge", 0.8788, 0.6264, 0.0477], ["Ge", 0.9852, 0.2851, 0.0006], ["Ge", 0.273, 0.9913, 0.9923], ["Ge", 0.0262, 0.7293, 0.0028], ["Ge", 0.2455, 0.5267, 0.0018], ["Ge", 0.5369, 0.2339, 0.9965], ["Ge", 0.731, 0.0107, 0.9926], ["Ge", 0.4693, 0.7642, 0.9902], ["Ge", 0.7591, 0.4865, 0.0064], ["O", 0.6452, 0.1857, 0.6167], ["Sc", 0.6281, 0.652, 0.5633], ["Ti", 0.2127, 0.7941, 0.8542], ["Ti", 0.355, 0.8709, 0.6709], ["O", 0.0892, 0.6621, 0.8409], ["O", 0.197, 0.1787, 0.653], ["O", 0.0531, 0.2933, 0.948], ["Sc", 0.538, 0.6574, 0.6739], ["Sc", 0.8037, 0.4982, 0.7638], ["O", 0.0402, 0.3597, 0.6869], ["O", 0.6473, 0.3763, 0.7951], ["O", 0.5216, 0.875, 0.8127], ["O", 0.5433, 0.0235, 0.5176], ["O", 0.0962, 0.9881, 0.5931], ["Sc", 0.7439, 0.6443, 0.875], ["Ti", 0.1108, 0.5599, 0.7897], ["Sc", 0.458, 0.1481, 0.6304], ["O", 0.2733, 0.7528, 0.7873], ["O", 0.8651, 0.984, 0.8484], ["Sc", 0.6663, 0.0767, 0.5636], ["O", 0.47, 0.5681, 0.6189], ["O", 0.3565, 0.6922, 0.6918], ["Ti", 0.1591, 0.0822, 0.8003], ["O", 0.0402, 0.7352, 0.7633], ["O", 0.4791, 0.4937, 0.7049], ["O", 0.0816, 0.5187, 0.9085], ["O", 0.6147, 0.0762, 0.8023], ["O", 0.2703, 0.4579, 0.6567], ["Ti", 0.0091, 0.6729, 0.8965], ["Sc", 0.6819, 0.9506, 0.8456], ["O", 0.1891, 0.8455, 0.6934], ["Ti", 0.5518, 0.4922, 0.8304], ["O", 0.6144, 0.6262, 0.4896], ["Sc", 0.3896, 0.6077, 0.7587], ["O", 0.9681, 0.0965, 0.9107], ["Ti", 0.456, 0.4182, 0.6474], ["Sc", 0.4362, 0.0386, 0.8278], ["O", 0.976, 0.4765, 0.779], ["O", 0.101, 0.922, 0.8076], ["O", 0.3259, 0.4893, 0.9539], ["O", 0.3333, 0.8992, 0.8592], ["O", 0.5439, 0.9872, 0.6033], ["O", 0.2053, 0.6662, 0.6175], ["O", 0.555, 0.6943, 0.7409], ["Sc", 0.7383, 0.2523, 0.6771], ["O", 0.8866, 0.1465, 0.6926], ["O", 0.8899, 0.7582, 0.8662], ["Sc", 0.2522, 0.4966, 0.8887], ["O", 0.9188, 0.9167, 0.7401], ["O", 0.0516, 0.6201, 0.679], ["O", 0.4351, 0.5075, 0.526], ["Ti", 0.6913, 0.2117, 0.7896], ["Ti", 0.5789, 0.1717, 0.8975], ["Sc", 0.9701, 0.2638, 0.7362], ["Sc", 0.947, 0.736, 0.7072], ["O", 0.4897, 0.6929, 0.9391], ["O", 0.6315, 0.5073, 0.8837], ["Ti", 0.1915, 0.1163, 0.5969], ["O", 0.522, 0.2989, 0.943], ["O", 0.8308, 0.6045, 0.7117], ["Sc", 0.3235, 0.3614, 0.5492], ["O", 0.6425, 0.7838, 0.8724], ["O", 0.9367, 0.9557, 0.5095], ["O", 0.9123, 0.323, 0.8756], ["Sc", 0.4943, 0.3335, 0.7403], ["O", 0.7865, 0.9482, 0.9449], ["O", 0.7637, 0.9467, 0.5888], ["O", 0.1392, 0.6324, 0.9838], ["O", 0.3009, 0.6799, 0.8791], ["O", 0.4882, 0.6468, 0.8218], ["O", 0.8247, 0.3713, 0.717], ["Ti", 0.7011, 0.3499, 0.5922], ["O", 0.8773, 0.3786, 0.4927], ["O", 0.216, 0.0678, 0.9477], ["O", 0.8748, 0.5628, 0.9093], ["O", 0.2347, 0.3172, 0.8856], ["O", 0.7196, 0.2371, 0.5344], ["O", 0.8293, 0.3492, 0.6263], ["Sc", 0.1418, 0.3527, 0.6327], ["O", 0.4219, 0.2662, 0.6826], ["O", 0.4261, 0.4521, 0.8711], ["O", 0.6285, 0.1206, 0.9704], ["O", 0.0267, 0.5604, 0.5157], ["Sc", 0.5106, 0.4916, 0.9328], ["O", 0.5397, 0.0186, 0.8857], ["O", 0.6758, 0.7229, 0.6247], ["Ti", 0.0852, 0.587, 0.5718], ["O", 0.052, 0.1548, 0.838], ["O", 0.1298, 0.1179, 0.4891], ["O", 0.4859, 0.2218, 0.854], ["Sc", 0.3471, 0.6389, 0.5716], ["O", 0.2261, 0.5005, 0.564], ["Sc", 0.8932, 0.8553, 0.5579], ["Sc", 0.2894, 0.1501, 0.7157], ["Sc", 0.9244, 0.8505, 0.8052], ["Sc", 0.1465, 0.1755, 0.9022], ["O", 0.5151, 0.8333, 0.6665], ["Sc", 0.3364, 0.313, 0.8299], ["Ti", 0.9543, 0.419, 0.9179], ["O", 0.6498, 0.5338, 0.9713], ["O", 0.2665, 0.9946, 0.7595], ["Ti", 0.6511, 0.8821, 0.6332], ["O", 0.4306, 0.314, 0.599], ["O", 0.1703, 0.2647, 0.5742], ["O", 0.8499, 0.2022, 0.7916], ["O", 0.333, 0.2786, 0.4946], ["O", 0.2737, 0.1254, 0.8388], ["O", 0.3812, 0.03, 0.678], ["O", 0.368, 0.8982, 0.4899], ["Sc", 0.4602, 0.7754, 0.8754], ["O", 0.097, 0.8309, 0.8946], ["O", 0.3436, 0.0845, 0.582], ["Ti", 0.1796, 0.8469, 0.7569], ["O", 0.6393, 0.2207, 0.7312], ["O", 0.2089, 0.4674, 0.8206], ["O", 0.4303, 0.4461, 0.7876], ["O", 0.3104, 0.8651, 0.615], ["O", 0.7662, 0.7518, 0.5279], ["O", 0.1252, 0.1769, 0.7514], ["O", 0.3763, 0.2232, 0.7684], ["O", 0.4843, 0.7567, 0.5601], ["Ti", 0.8977, 0.1576, 0.8608], ["Sc", 0.4178, 0.9209, 0.5605], ["O", 0.7254, 0.9481, 0.6802], ["O", 0.8731, 0.3933, 0.9781], ["Ti", 0.6118, 0.7484, 0.7928], ["O", 0.012, 0.7397, 0.5804], ["O", 0.9603, 0.7624, 0.9515], ["O", 0.9553, 0.8676, 0.6569], ["O", 0.708, 0.6, 0.8099], ["O", 0.7497, 0.8344, 0.7937], ["Ti", 0.2176, 0.5999, 0.6774], ["Sc", 0.1167, 0.833, 0.6235], ["Ti", 0.879, 0.983, 0.6895], ["O", 0.6836, 0.4863, 0.5664], ["Sc", 0.9316, 0.9197, 0.91], ["O", 0.2419, 0.7296, 0.5276], ["O", 0.6178, 0.3884, 0.6478], ["O", 0.7241, 0.172, 0.8716], ["Sc", 0.9206, 0.4768, 0.6685], ["O", 0.3728, 0.8805, 0.9727], ["O", 0.2161, 0.5633, 0.7401], ["O", 0.0213, 0.4821, 0.6091]]}, "definitions": "The barrier for holes is the channel's valence edge less the insulator's, and that for electrons is the insulator's conduction edge less the channel's. By our own rule, the glass's valence edge passes over one filled level for every 20 anions, which in oxides usually puts it 0.2 to 0.7 eV under the highest, and with nitrogen can put it further. Its conduction edge passes over up to as many empty levels that are spread over fewer than ten atoms.", "run_times": ["r²SCAN and HSE06 on the channel's crystal in our DFT code (8 atoms): 44 s on 16 vCPUs (Intel Xeon).", "melt, quench and vibrations of the glass with PET-MAD, 6 runs (108 atoms): 1,281 to 2,616 s each on 4 vCPUs (AMD EPYC, Intel Xeon).", "r²SCAN relaxation of the glass in our DFT code, 6 runs (108 atoms): 129 to 663 s each on 16 vCPUs (AMD EPYC, Intel Xeon).", "levels of the glass in our DFT code, once with HSE06 and twice with dielectric-dependent PBE0, 6 runs (108 atoms): 391 to 522 s each on 16 vCPUs (AMD EPYC, Intel Xeon).", "melt and quench of the insulator on the channel with PET-MAD, 10 runs (231 atoms): 575 to 1,794 s each on 16 vCPUs (AMD EPYC, Intel Xeon).", "r²SCAN relaxation of the stack in our DFT code, 10 runs (231 atoms): 480 to 847 s each on 16 vCPUs (Intel Xeon)."]}